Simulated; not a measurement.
{"formula": "Ga3O3(AsO4)", "space_group": "R3m", "property": "infrared spectrum", "method": {"name": "r²SCAN, from the harmonic vibrations at Γ and the Born charges", "program": "dft", "known_error": "In our tests of r²SCAN on 200 measured infrared and Raman lines of 41 crystals, half of the frequencies were within 1.6% and nine in ten within 7%, soft ones worst, but no intensity was compared with a measurement."}, "notes": ["By symmetry, the optical modes are 7A1 + 10E, seen in both Raman and infrared spectra; and 3A2, seen in neither.", "Only a few kinds of bond are examined in naming a mode's motion, so it may also stretch others.", "The lines are at their harmonic, transverse frequencies. Stability away from Γ wasn't calculated. Intensities are areas, averaged over directions and for a mole of the formula as it's written. A relative one has the largest as 100, and is null where symmetry forbids the line. Brackets give the direction of the field that is absorbed. Only the main shares of the kinetic energy are given.", "The remaining notes are on the crystal's structure and ground state.", "The gap in r²SCAN is typically 20 to 30% too narrow, by our tests."], "values": {"infrared_active_lines": 17, "strongest_line_cm-1": 558, "its_intensity_km_per_mol": 1613, "total_intensity_km_per_mol": 7121, "highest_polar_longitudinal_frequency_cm-1": 1007, "lines": [{"frequency_cm-1": 39, "symmetry": "A2", "relative_intensity": null, "raman_active": false, "kinetic_energy": "O 80%, Ga 20%", "motion": "turns AsO₄ groups"}, {"frequency_cm-1": 129, "symmetry": "E (⊥ c)", "relative_intensity": 6, "raman_active": true, "kinetic_energy": "O 43%, Ga 31%, As 25%"}, {"frequency_cm-1": 174, "symmetry": "E (⊥ c)", "relative_intensity": 3, "raman_active": true, "kinetic_energy": "Ga 71%, O 29%"}, {"frequency_cm-1": 200, "symmetry": "A2", "relative_intensity": null, "raman_active": false, "kinetic_energy": "Ga 77%, O 23%"}, {"frequency_cm-1": 210, "symmetry": "A1 (∥ c)", "relative_intensity": 0, "raman_active": true, "kinetic_energy": "Ga 65%, As 26%"}, {"frequency_cm-1": 222, "symmetry": "E (⊥ c)", "relative_intensity": 44, "raman_active": true, "kinetic_energy": "O 85%"}, {"frequency_cm-1": 303, "symmetry": "A1 (∥ c)", "relative_intensity": 23, "raman_active": true, "kinetic_energy": "O 79%"}, {"frequency_cm-1": 307, "symmetry": "E (⊥ c)", "relative_intensity": 0, "raman_active": true, "kinetic_energy": "Ga 59%, O 29%"}, {"frequency_cm-1": 335, "symmetry": "E (⊥ c)", "relative_intensity": 21, "raman_active": true, "kinetic_energy": "O 60%, Ga 39%"}, {"frequency_cm-1": 357, "symmetry": "A1 (∥ c)", "relative_intensity": 24, "raman_active": true, "kinetic_energy": "Ga 61%, O 24%"}, {"frequency_cm-1": 358, "symmetry": "E (⊥ c)", "relative_intensity": 21, "raman_active": true, "kinetic_energy": "O 89%", "motion": "stretches Ga–O"}, {"frequency_cm-1": 403, "symmetry": "A1 (∥ c)", "relative_intensity": 3, "raman_active": true, "kinetic_energy": "O 83%, As 15%", "motion": "bends AsO₄ groups"}, {"frequency_cm-1": 472, "symmetry": "E (⊥ c)", "relative_intensity": 13, "raman_active": true, "kinetic_energy": "O 60%, As 24%, Ga 16%", "motion": "bends AsO₄ groups"}, {"frequency_cm-1": 558, "symmetry": "E (⊥ c)", "relative_intensity": 100, "raman_active": true, "kinetic_energy": "O 91%", "motion": "stretches Ga–O"}, {"frequency_cm-1": 570, "symmetry": "A2", "relative_intensity": null, "raman_active": false, "kinetic_energy": "O 97%", "motion": "stretches Ga–O"}, {"frequency_cm-1": 617, "symmetry": "A1 (∥ c)", "relative_intensity": 78, "raman_active": true, "kinetic_energy": "O 87%", "motion": "stretches Ga–O"}, {"frequency_cm-1": 666, "symmetry": "E (⊥ c)", "relative_intensity": 4, "raman_active": true, "kinetic_energy": "O 98%", "motion": "stretches Ga–O"}, {"frequency_cm-1": 826, "symmetry": "A1 (∥ c)", "relative_intensity": 13, "raman_active": true, "kinetic_energy": "O 91%", "motion": "stretches As–O antisymmetrically"}, {"frequency_cm-1": 958, "symmetry": "E (⊥ c)", "relative_intensity": 78, "raman_active": true, "kinetic_energy": "O 86%", "motion": "stretches As–O antisymmetrically"}, {"frequency_cm-1": 967, "symmetry": "A1 (∥ c)", "relative_intensity": 10, "raman_active": true, "kinetic_energy": "O 99%", "motion": "stretches As–O symmetrically"}]}, "structure": {"cell": {"a": 8.02, "c": 6.842}, "sites": [["Ga", "9b", 0.1281, 0.8719, 0], ["As", "3a", 0, 0, 0.5887], ["O", "3a", 0, 0, 0.8407], ["O", "9b", 0.2064, 0.7936, 0.7751], ["O", "9b", 0.2168, 0.7832, 0.2048]], "relaxed_in": "r²SCAN", "starting_structure": "a calculated one, made by putting other elements into a structure from the Materials Project or the Crystallography Open Database and relaxing it with the learned potential PET-OMat"}, "ground_state": {"method": "r²SCAN", "program": "dft", "energy_above_hull_meV_per_atom": 16, "magnetic_order": "none"}, "notes_on_the_results": {"notes": ["The Born charges, as means over directions and each element's atoms, are 3.21 for Ga, 3.79 for As and −1.92 for O. A line's dipole needn't follow from the mean Born charges, since their principal values run from −2.92 to −1.21 for O."]}, "run_times": {"this_property": ["r²SCAN DFPT Γ-point phonons, permittivity and Born charges with their ground state (11 atoms, 100 k-points, further k-points of its own for the field's response): 37 s on 4 vCPUs (Intel Xeon 6975P-C)."]}}